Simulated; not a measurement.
{"formula": "CaCo5P3", "space_group": "Cmcm", "property": "orbital make-up of the electronic states", "method": {"name": "r²SCAN, with Löwdin's projections of the states", "program": "our DFT code", "known_error": "In our tests on 61 crystals, our DFT code and VASP agreed within 0.05 eV on a centre and 1 point on a share nine times in ten, but another choice of orbitals often changes a share by 10 to 60% of itself, and typically moves a centre by 0.1 eV, or by 0.3 for an early metal's d and 0.7 for a metal's p."}, "notes": ["Our DFT code projects the states on free atoms' orbitals, made orthogonal by Löwdin's method, and our own script averages over energy, so counts and shares are approximate.", "A shell's centre is the mean energy of the middle 80% of its filled states, over all its element's atoms, and its marks are the means around their 10% and 90% points. Its count includes its share of the bonds, so a formally empty shell has one too.", "Energies are from the Fermi level, and states are counted down to −12 eV, or −17 for P 3p. A shell may have gaps between its marks, so its centre is a mean and needn't be a level. Weight in a distant band can pull a mark far out, and the centre too.", "Densities of states are of both spins, and are converged to about 5%, except beside narrow peaks and in dips. Those at the Fermi level are averaged over about 0.1 eV, so beside a steep edge they take in its tail.", "The rest of the states lies in shells that aren't named, such as most elements' outer s, or in no orbital, as between the atoms. Most metals' empty p shells aren't projected on, so their neighbours' counts and shares take in part of that weight.", "The empty d shell of Ca is projected on for the shares, and not for the counts.", "The d shell of Ca is wide enough to take in part of the neighbours' states, so its weight at the Fermi level can be too high.", "The remaining notes are on the crystal's structure and ground state.", "r²SCAN puts the magnetic metals Cr, Fe and Co too low in energy beside many of their compounds, so one that has been made can seem unstable, most of all where that element is among its competing phases.", "r²SCAN can give a metal moments that are too large, or that the real one lacks, and can choose the wrong order."], "structure": {"cell": {"a": 3.543, "b": 11.465, "c": 11.234}, "sites": [["Ca", "4c", 0, 0.1599, 0.25], ["Co", "4a", 0, 0, 0], ["Co", "8f", 0, 0.1976, 0.5672], ["Co", "8f", 0, 0.4479, 0.1472], ["P", "4c", 0, 0.8781, 0.25], ["P", "8f", 0, 0.3811, 0.5393]], "relaxed_in": "r²SCAN", "starting_structure": "a calculated one from the Alexandria database"}, "values": {"filled_shells": {"Co 3d": {"electrons_per_atom": 7.9, "centre_eV": -2.27, "lower_mark_eV": -4.9, "upper_mark_eV": -0.8}, "P 3p": {"electrons_per_atom": 3.9, "centre_eV": -5.18, "lower_mark_eV": -7.2, "upper_mark_eV": -2.2}}, "states_at_the_fermi_level_per_eV_per_atom": 0.34, "mean_states_per_eV_per_atom_in_ranges_from_the_fermi_level": {"−1.5 to 0 eV": 1.17, "−0.3 to 0 eV": 0.36, "0 to 0.3 eV": 0.46, "0 to 1.5 eV": 0.57}, "shares_at_the_fermi_level_percent": {"Co 3d": 81, "P 3p": 10, "Ca 3d": 3, "the rest": 6}, "states_at_the_fermi_level_per_eV_per_atom_of_its_element": {"Ca 3d": 0.1, "Co 3d": 0.5, "P 3p": 0.1}}, "ground_state": {"method": "r²SCAN", "program": "our DFT code", "energy_above_hull_meV_per_atom": 31, "magnetic_order": "antiferromagnetic"}, "notes_on_the_results": {"notes": ["Within 1.5 eV of the Fermi level the density of states, per eV and atom and averaged over about 0.1 eV, is highest (1.87) at −1.10 eV. Within 1.5 eV of the Fermi level it is lowest (0.34) at the Fermi level."]}, "run_times": {"this_property": ["Our DFT code, r²SCAN single point with density of states, 2 runs (36 atoms, 144 k-points, 720-point k-mesh for the density of states, spin-polarised): 7.5 to 12 min each on 16 vCPUs (Intel Xeon).", "Of these, the runs added for the analysis of the shells (methods run: r²SCAN) used 3.2 vCPU-hours.", "Of these, the runs added for the analysis of the Fermi level (methods run: r²SCAN) used 2.0 vCPU-hours.", "A calculation may also rest on runs that weren't added for it."]}}